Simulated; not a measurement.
{"formula": "MnTiO3", "space_group": "R-3", "property": "thermal expansion", "method": {"name": "the quasi-harmonic approximation to first order (Grüneisen's relation), by finite displacements in r²SCAN+U", "program": "The DFT code for the forces and stresses, with our own scripts for the phonons and their sums", "known_error": "In our test of r²SCAN on 31 insulators without moments, mostly simple and all bonded in three dimensions, the mean coefficient near 300 K was typically 9% from the measured one, and nine in ten were within 20%, while the seven whose axes were compared, all uniaxial, were typically 1 × 10⁻⁶/K off along an axis and 4 at worst, which a crystal that expands more may exceed."}, "notes": ["The phonons are frozen waves at 2 special wavevectors, in supercells of up to 40 atoms, with the crystal pulled and pushed by up to 0.8%.", "The modes and the stiffness are kept as at 0 K, so above 300 K a real crystal's coefficient usually rises further than these do.", "The full quasi-harmonic approximation, which lets the crystal soften as it swells and here, as a simplification, takes each frequency as a straight line in the strain, tends to overshoot in insulators.", "The listed modes are at the volume of 0 K, and their Grüneisen parameters are for pressure from all sides. A single mode's is less sure than a group's, above all at a low frequency.", "Left out are defects, melting and other changes of phase, and any anharmonicity beyond the modes' shift with strain.", "The spins are held in their order of 0 K at every temperature, so the change of volume as that order is lost, as in Invar, is left out too, as is their heat capacity.", "Heat's excitation of an ion's low-lying d or f levels isn't calculated, so where such levels are unequally filled the axes can be far off.", "A mean coefficient is over the directions, and at one temperature unless a range is named. The bulk moduli are Reuss's bound. Those at 0 and 300 K are the static lattice's at those temperatures' volumes, so they have only the softening that comes from swelling. The modes are grouped by frequency, and their Grüneisen parameters are weighted by heat capacity. Those, the thermal pressures and any compliances are at the volume of 0 K with zero-point motion, and the mean coefficient is the thermal pressure over three times the modulus there.", "Wavevectors q are in the reciprocal axes of the conventional cell.", "The remaining notes are on the crystal's structure and ground state.", "In our tests on oxides of divalent Mn or Ni, the gap in r²SCAN with a U was mostly too narrow, by up to 1.8 eV.", "r²SCAN+U can choose the wrong magnetic order, or give one to a crystal that really has none."], "values": {"mean_linear_expansion_at_300_K_1e-6_per_K": 8.5, "expansion_by_axis_at_300_K_1e-6_per_K": {"a": 6.9, "b": 6.9, "c": 11.6}, "thermal_pressure_by_axis_at_300_K_MPa_per_K": {"a": 4.4, "b": 4.4, "c": 4.2}, "compliances_at_0_K_per_TPa": {"S11 + S12": 2.67, "S13": -1.13, "S33": 5.12}, "mean_linear_expansion_by_temperature_1e-6_per_K": {"100 K": 3.4, "200 K": 6.9, "300 K": 8.5, "400 K": 9.3, "500 K": 9.7, "700 K": 10.1, "1000 K": 10.3, "1300 K": 10.4}, "mean_linear_expansion_from_300_to_1000_K_1e-6_per_K": 9.9, "fully_quasi_harmonic_expansion_at_300_K_1e-6_per_K": 8.8, "mean_gruneisen_parameter_at_300_K": 1.47, "mean_frequency_by_third_of_the_modes_cm-1": {"lowest": 171, "middle": 332, "highest": 561}, "gruneisen_parameter_by_third_of_the_modes": {"lowest": 1.6, "middle": 1.5, "highest": 1.2}, "part_of_mean_expansion_by_third_of_the_modes_1e-6_per_K": {"lowest": 3.8, "middle": 3.0, "highest": 1.7}, "thermal_pressure_at_300_K_MPa_per_K": 4.3, "zero_point_swelling_percent_of_volume": 0.73, "volume_at_300_K_Å3_per_atom": 11.04, "density_at_300_K_g_per_cm3": 4.54, "static_bulk_modulus_GPa": 173, "bulk_modulus_at_0_K_GPa": 169, "bulk_modulus_at_300_K_GPa": 166, "heat_capacity_at_constant_pressure_at_300_K_J_per_K_mol_atoms": 19.5, "specific_heat_at_300_K_J_per_g_K": 0.647, "calculated_wavevectors": [{"at": "q = (0, 0, 3/4)", "percent_of_zone": 25.0, "modes_as_cm-1_and_gruneisen_parameter": [[59, 2.8], [59, 2.8], [121, 1.0], [158, 2.1], [166, 2.3], [166, 2.3], [215, 1.94], [215, 1.94], [226, 1.13], [263, 1.43], [263, 1.43], [280, 1.35], [295, 1.94], [295, 1.94], [337, 1.47], [337, 1.47], [352, 1.27], [365, 0.65], [390, 1.29], [390, 1.29], [467, 0.93], [467, 0.93], [471, 1.39], [516, 1.51], [516, 1.51], [580, 1.42], [580, 1.42], [596, 1.0], [669, 0.81], [729, 0.65]]}, {"at": "q = (0, 1/2, 1/4)", "percent_of_zone": 75.0, "modes_as_cm-1_and_gruneisen_parameter": [[115, 1.4], [121, 1.9], [131, 1.6], [135, 1.0], [159, 1.7], [170, 1.72], [196, 1.54], [212, 1.05], [229, 2.03], [262, 1.27], [263, 1.9], [280, 1.19], [299, 2.38], [306, 1.14], [316, 1.44], [331, 1.26], [349, 1.59], [379, 1.25], [394, 1.16], [408, 1.57], [430, 1.63], [444, 1.54], [476, 1.15], [499, 1.13], [546, 1.17], [573, 1.22], [607, 1.19], [643, 0.98], [687, 0.77], [715, 0.73]]}]}, "measured": ["The measured bulk modulus is 170 GPa (quoted by Deng et al., Journal of Materials Research, 2012).", "The measured heat capacity is 19.97 J/(K·mol of atoms), at 298 K (assessed by Robie and Hemingway, U.S. Geological Survey Bulletin 2131, 1995).", "A measured heat capacity also includes any share of the spins.", "Measured: density 4.54 g/cm³ (298 K).", "Measured: density 4.54 g/cm³ (pyrophanite).", "Measured: density 4.55 g/cm³.", "Measured: heat capacity 23.93 cal/(mol K), or 20.02 J/(K·mol of atoms) (MnTiO3 I, ilmenite, 298.15 K).", "Measured: heat capacity 100.1 J/(mol K) (298 K).", "Measured: volume 10.89 Å³/atom (diffraction)."], "structure": {"cell": {"a": 5.143, "c": 14.29}, "sites": [["Mn", "6c", 0, 0, 0.1408], ["Ti", "6c", 0, 0, 0.3525], ["O", "18f", 0.015, 0.3775, 0.9227]], "relaxed_in": "r²SCAN+U (U = 1.7 eV on Mn and 1.4 eV on Ti)", "starting_structure": "a measured one from the Crystallography Open Database"}, "ground_state": {"method": "r²SCAN+U", "program": "dft", "energy_above_hull_meV_per_atom": 0, "magnetic_order": "antiferromagnetic"}, "notes_on_the_results": {"notes": ["As a check, a set that samples the zone more coarsely (one special wavevector, in a supercell of 20 atoms) gives a mean coefficient of 8.4 × 10⁻⁶/K and a mean Grüneisen parameter of 1.46, both at 300 K. Along an axis the two sets' coefficients differ by up to 0.3 × 10⁻⁶/K. Both sets were chosen by the learned potential PET-OMat, which gives 9.1 × 10⁻⁶/K for the mean coefficient at 300 K, on a structure that the potential relaxed and DFT didn't.", "In the coarser set of wavevectors, the Grüneisen parameters of the groups of modes differ by up to 0.10, and their mean frequencies by up to 1%.", "No mode at these wavevectors has a negative Grüneisen parameter.", "In DFT the crystal has no imaginary mode at the wavevectors that were calculated for these numbers, near the volume that zero-point motion gives it. It is stable throughout the zone in the learned potential PET-OMat, on a structure that the potential relaxed and DFT didn't.", "A separate calculation of its harmonic spectrum, by frozen waves, found no imaginary mode at its own wavevectors."]}, "run_times": {"this_property": ["The learned potential PET-OMat, relaxation, and quasi-harmonic phonons in supercells (10-atom unit cell): 55 s on 4 vCPUs (AMD EPYC).", "r²SCAN+U single point, 20 runs (10 atoms, 6×6×6 k-mesh, spin-polarised): 8 to 29 s each on 4 vCPUs, summing to 6.3 min.", "r²SCAN+U single point, 144 runs (spin-polarised): from 16 s (20 atoms, 80 k-points) to 2.1 min (40 atoms, 48 k-points) on 16 vCPUs, summing to 1.7 h.", "Together these used 28 vCPU-hours."]}}